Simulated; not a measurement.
{"formula": "NaLiMn(CO3)(PO4)", "space_group": "P2_1", "property": "band gap", "method": {"name": "HSE06, without phonons or spin–orbit coupling", "program": "dft", "known_error": "In our tests on 44 magnetic insulators of 3d metals, HSE06 missed the measured gap, mostly an edge of absorption, by 0.7 eV on average, and was usually too wide."}, "notes": ["The least direct gap is taken within one spin.", "HSE06's band edges were sought on its k-mesh, at points where the ground state's bands lie at or near their edges, and where its own levels pointed to a narrower gap. So a place that symmetry doesn't fix is usually taken from those bands, and is only rough.", "Excitations within a partly filled d shell can absorb light far below this gap.", "Coordinates of k are in the reciprocal axes of the conventional cell.", "The remaining notes are on the crystal's structure and ground state.", "r²SCAN+U can choose the wrong magnetic order, or give one to a crystal that really has none."], "caution": "The crystal's structure or ground state is in some doubt; see the notes after the results.", "structure": {"cell": {"a": 5.213, "b": 6.27, "c": 8.771, "beta": 90.55}, "sites": [["Na", "2a", 0.2184, 0, 0.2635], ["Li", "2a", 0.2329, 0.4664, 0.3136], ["Mn", "2a", 0.2268, 0.7997, 0.8544], ["C", "2a", 0.2842, 0.7603, 0.5665], ["P", "2a", 0.302, 0.2978, 0.9359], ["O", "2a", 0.0752, 0.7894, 0.6486], ["O", "2a", 0.1845, 0.2986, 0.0946], ["O", "2a", 0.2148, 0.4915, 0.8413], ["O", "2a", 0.2215, 0.1037, 0.8403], ["O", "2a", 0.2662, 0.7253, 0.4266], ["O", "2a", 0.3993, 0.8028, 0.0481], ["O", "2a", 0.4934, 0.7684, 0.6438]], "relaxed_in": "r²SCAN+U (U = 1.7 eV on Mn)", "starting_structure": "a calculated one from the Materials Project"}, "values": {"band_gap_eV": 2.72, "gap_type": "indirect", "valence_top_at": "near k = (0, 0.42, 0.5)", "conduction_bottom_at": "Γ", "least_direct_gap_eV": 2.88, "least_direct_gap_at": "zone-boundary point k = (0, 0, 0.5)", "sizes_of_the_largest_moments_within_atomic_spheres_μB": {"Mn": 3.34}}, "ground_state": {"method": "r²SCAN+U", "program": "dft", "energy_above_hull_meV_per_atom": 12, "band_gap_eV": 1.26, "magnetic_order": "ferromagnetic", "kind_of_order_is_decided_in_this_method": false}, "notes_on_the_results": {"notes": ["Both edges belong to the majority spin.", "The remaining notes are on the crystal's structure and ground state.", "The magnetic order is undecided, since the lowest states are too close to rank with confidence."]}, "run_times": {"this_property": ["HSE06 single point with band energies (24 atoms, 24 k-points, bands at 6 k-points, spin-polarised): 81 s on 16 vCPUs (Intel Xeon)."]}}